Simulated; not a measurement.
{"formula": "CuAg3", "space_group": "C2/m", "property": "relaxed structure and formation energy", "method": {"name": "r²SCAN", "program": "dft", "known_error": "On alloys and other crystals with few anions or none in our tests, it missed measured formation enthalpies by 0.05 eV per atom and volumes by 1.5% on average. Its competing phases and elements may have used any of our builds. Put on one zero, their energies agreed within 0.13 meV per atom in nine of ten, but about one magnetic run in fifty ended in another state."}, "notes": ["A learned potential took the relaxation's first steps, and DFT finished it. No distortion of lower symmetry was looked for, except any that an order of spins or orbitals brings, so the crystal may be unstable against one.", "The hull is built from a list of measured and predicted phases of these elements, in the same method. Most of those were relaxed by a learned potential and then loosely by DFT, which in a few left the potential's cell as it was.", "In our tests the cohesive energies of 22 transition metals missed by 0.4 eV per atom on average, and a compound carries its elements' errors in proportion.", "The states at the Fermi level are averaged over about 0.1 eV.", "A label such as Ag1 counts that element's sites, in the structure's order.", "The formation energy is relative to fcc Cu and fcc Ag."], "structure": {"cell": {"a": 9.554, "b": 2.866, "c": 9.552, "beta": 104.38}, "sites": [["Cu", "4i", 0.1474, 0, 0.4395], ["Ag", "4i", 0.1193, 0, 0.9311], ["Ag", "4i", 0.3581, 0, 0.7987], ["Ag", "4i", 0.4034, 0, 0.3418]], "relaxed_in": "r²SCAN", "before_relaxation": {"source": "a calculated one from the Open Quantum Materials Database", "space_group": "C2/m", "cell": {"a": 9.634, "b": 2.899, "c": 9.691, "beta": 103.44}, "sites": [["Cu", "4i", 0.1476, 0, 0.4391], ["Ag", "4i", 0.1194, 0, 0.9314], ["Ag", "4i", 0.3582, 0, 0.7989], ["Ag", "4i", 0.4038, 0, 0.3415]]}}, "values": {"formation_energy_eV_per_atom": 0.057, "energy_above_hull_meV_per_atom": 57, "cohesive_energy_eV_per_atom": 3.07, "band_gap_eV": 0.0, "states_at_fermi_level_per_eV_per_atom": 0.27, "unenhanced_sommerfeld_coefficient_mJ_per_K2_per_mol_of_atoms": 0.63, "density_g_per_cm3": 10.15, "volume_Å3_per_atom": 15.84, "magnetic_order": "none", "dimensions_of_bonding": 3, "is_polar": false, "nearest_neighbours_Å": {"Cu–Cu": 2.47, "Cu–Ag": 2.68, "Ag–Ag": 2.87}, "neighbours": {"Cu": "4 Cu (2 at 2.47 and 2 at 2.87 Å) and 7 Ag (4 at 2.68, 2 at 2.70 and 1 at 2.83 Å)", "Ag1": "12 Ag at 2.87 to 2.94 Å [cuboctahedron]", "Ag2": "2 Cu at 2.68 Å and 10 Ag at 2.87 to 2.92 Å [cuboctahedron]", "Ag3": "5 Cu (2 at 2.68, 2 at 2.70 and 1 at 2.83 Å) and 8 Ag at 2.87 to 3.13 Å"}, "lowest_mixture_of_other_formulas": [{"formula": "Ag", "share_of_atoms": 0.75}, {"formula": "Cu", "share_of_atoms": 0.25}], "energy_above_that_mixture_meV_per_atom": 57}, "notes_on_the_results": {"notes": ["Another structure of this formula, one from OQMD in space group P4/nmm, lies 14 meV per atom below the crystal. That structure has a formation energy of 0.043 eV per atom and 15.9 Å³ per atom, and is listed with 8 atoms in its primitive cell. On its own mesh of k-points, that structure's gap is zero in r²SCAN.", "No lower state came from starting with parallel spins."]}, "run_times": {"relaxation_and_ground_state": ["The learned potential PET-MAD, first guess at the structure, which DFT may not use (8 atoms): 14 s on 4 vCPUs (AMD EPYC).", "r²SCAN single point, 4 runs (8 atoms): from 8 s (240 k-points, light settings) to 23 s (240 k-points, spin-polarised, light settings) on 4 vCPUs, summing to 60 s.", "r²SCAN single point (8 atoms, 864 k-points): 17 s on 16 vCPUs (Intel Xeon).", "r²SCAN relaxation, 2 runs (8 atoms): 20 s (320 k-points, 6 steps) and 26 s (864 k-points, 4 steps) on 16 vCPUs (Intel Xeon).", "r²SCAN single point with band energies (8 atoms, 384 k-points, bands at 501 k-points): 17 s on 16 vCPUs (Intel Xeon).", "Together these used 26 vCPU-minutes."]}}